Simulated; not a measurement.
{"formula": "Ba2Sn", "space_group": "Fm-3m", "property": "barrier to an ion's migration", "of": {"ion": "Ba", "charge": 2, "mechanism": "interstitial", "path": "the easiest"}, "method": {"name": "r²SCAN in a supercell, on paths from nudged elastic bands in the learned potential PET-MAD", "program": "The DFT code, with UPET 0.3.1 and ASE 3.30 for the paths", "known_error": "For insulators' own interstitials we have compared only four barriers with measurements, and plain r²SCAN was 0.2 to 0.4 eV too low for F in three fluorites, and 0.06 for Ag in AgBr."}, "notes": ["The barrier is the least energy, above the lowest form of one isolated interstitial, at which the hops that were found join into an endless path. The energy to make the interstitial, its binding to other defects, and zero-point motion are left out.", "The supercell has 48 atoms and repeats every 14.6 Å, with the crystal's lattice held. The interstitial is made by adding Ba²⁺, against a uniform background charge, so no polaron goes with it.", "The potential's own figures and the hops' lengths come from structures that the learned potential PET-MAD relaxed and DFT didn't. The potential was trained on r²SCAN, and has no notion of charge.", "Fixed settings of the search for hops, unless a run says otherwise: BFGS relaxes the defect's forms to 0.015 eV/Å or for 150 steps, whichever comes first. Each hop is first relaxed halfway along, in up to 5 of the roomiest ways past the atoms in between. Only hops that may bear on a barrier, and a few more, get a band, by one of those ways. Another way gets one only if its middle lies below that band's top, so a lower way can be missed. A band starts with 5 to 9 images between its ends, and has springs of 1 eV/Å² and the improved tangent. FIRE moves it to 0.3 eV/Å or for 25 steps, and then, with its top image climbing and looser limits for the others, to 0.04 eV/Å or for 80 steps. A band that passes a resting place is split there. A top image that hasn't settled is then moved on its own, by BFGS. A hop is given up if its ends relax to other places, if over 0.12 eV/Å is left on its top image, or if an atom jumps over 2.2 Å between images. In a larger cell BFGS relaxes each form and saddle to 0.01 eV/Å or for 110 steps, with a saddle kept from moving along its unstable mode, or along its band if none is found. It counts as lost there if its fastest atom's distance to one of its 4 nearest neighbours changes by over 0.3 Å. Any band still running 120 minutes into the search is stopped, and so is any relaxation at 180 minutes.", "Fixed settings of the denser bands in PET-MAD: up to 12 hops that still have no saddle, and may decide the easiest path or the barrier that was asked for, get such bands from two starts, and keep the lower. Those have 7 to 35 images between their ends, whatever number the run has set, and springs of 5 eV/Å². FIRE moves them whole for up to 250 steps, and only then do their top images climb, by BFGS. They are given up 220 minutes into the search, and in this potential the search's other two limits on time are 180 minutes longer than usual.", "Fixed settings of DFT's correction of a hop: it takes up to 10 quasi-Newton steps, which start from the potential's force constants and move no atom over 0.2 Å. They end once the next is predicted to change the energy by under 0.02 eV, or 0.06 after the last that is allowed, and that change is added. A saddle whose first forces reach 0.15 eV/Å (rms) is also tested by a step off it, if any step is left.", "The values leave out spin–orbit coupling."], "caution": "Some of these results are doubtful; see the notes after them.", "values": {"barrier_eV": 0.39, "path_crosses_the_crystal": "in all three directions", "hops_calculated_in_DFT": [{"between": "two like interstitial sites", "atoms_move_by_Å": [3.65, 3.63], "saddle_above_the_lowest_form_eV": 0.39}], "neighbours_of_the_ion_that_moves_farthest": {"at_the_limiting_saddle": "3 Sn at 3.49 to 3.55 Å and 4 Ba at 3.62 to 4.14 Å", "nearest_other_atom_there": "Ba at 4.25 Å", "nearest_Sn_there_had_they_not_moved": "3.52 to 3.69 Å"}, "by_the_learned_potential_alone": {"barrier_without_size_correction_eV": 0.71, "energies_along_the_limiting_hop_without_size_correction_eV": [0.0, 0.15, 0.46, 0.62, 0.68, 0.71, 0.67, 0.62, 0.45, 0.16, 0.0], "limiting_hop_bows_by_Å": 0.0}}, "structure": {"cell": {"a": 8.425}, "sites": [["Ba", "8c", 0.25, 0.25, 0.25], ["Sn", "4a", 0, 0, 0]], "relaxed_in": "r²SCAN", "starting_structure": "a calculated one from the Alexandria database"}, "ground_state": {"method": "r²SCAN", "program": "dft", "energy_above_hull_meV_per_atom": 44, "magnetic_order": "none"}, "notes_on_the_results": {"notes": ["As the potential relaxes it in this supercell, without DFT, the interstitial is at (0.00, 0.00, 0.50), with 8 Ba at 3.83 Å and 6 Sn at 4.02 Å.", "For the interstitial, DFT's energy is that of a structure which the potential relaxed and DFT didn't, since DFT's forces on it were already small.", "The barrier isn't corrected for the strain between the defect and its periodic copies, which is often worth 0.1 eV. The potential's correction, from a cell of 192 atoms (23.8 Å), wasn't applied, since the potential misses r²SCAN's energy for a form or saddle here by over 0.2 eV.", "On the potential's interstitial and saddle, r²SCAN found forces of 0.05 eV/Å (rms). Relaxing the saddle in r²SCAN moved atoms by up to 0.16 Å. That took 1 step for the saddle.", "In the supercell the potential has 0.71 eV for the saddle that limits its own easiest path, and on the same structures, with no atom moved, a second potential, PET-OMat, has 0.43 eV.", "The search follows a limited number of forms and hops, and can miss a lower path. Of 2 candidate hops, 1 was followed to a saddle. The search dropped 1 of the 2 beforehand, for lying over about 5 eV halfway or for sliding to another resting place.", "The remaining notes are on the crystal's structure and ground state.", "The crystal lies 44 meV per atom above another structure of this formula, one from the Materials Project in space group Pnma.", "In r²SCAN, a gap as narrow as this crystal's is often half the real one, or less."]}, "run_times": {"this_property": ["The learned potential PET-MAD, relaxations and nudged elastic bands for an interstitial's hops, then single points of the smaller cell in PET-OMat (49 atoms, at least 1 path, minima and saddles relaxed again with 193 atoms): 4.5 min on 16 vCPUs (AMD EPYC).", "The learned potential PET-MAD, finite-difference Hessian to precondition DFT's steps, 2 runs (49 atoms): 26 to 28 s each on 4 vCPUs (AMD EPYC).", "r²SCAN single point, 3 runs (49 atoms, 2 k-points, charged cell): 44 to 56 s each on 4 vCPUs (Intel Xeon), summing to 2.5 min.", "Together these used 86 vCPU-minutes."]}}